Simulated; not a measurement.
{"formula": "K4La3UTe8", "space_group": "R-3m", "property": "effective masses", "method": {"name": "r²SCAN+rVV10 without spin–orbit coupling or phonons, as the bare bands' conductivity masses, averaged over each edge's carriers at 300 K", "program": "The DFT code and BoltzTraP2 26.3.1", "known_error": "We have no test on magnets or on bands as narrow as its holes', whose masses depend strongly on the functional, and whose real carriers often hop as small polarons."}, "notes": ["A carrier's mass is the harmonic mean over directions.", "The distance to the next band is the least at one k-point, among the states within 0.1 eV of the edge.", "A density-of-states mass is that of one band with both spins which would hold as many carriers.", "The moments are held in their order, which a real crystal may have lost at 300 K. Another order, even of nearly the same energy, can halve or double a heavy mass.", "Values are capped at 50 mₑ. A heavier mass is only rough, and the interpolation's noise can make it far too light.", "The calculated cell is nearly 4 copies of a smaller one. That folds the bands, so the next band can be the same one, brought from another wavevector.", "In reality an actinide's 5f bands are much changed by spin–orbit coupling and by correlation, which are left out, so the figures for any edge that is made of them are only a rough guide.", "The remaining notes are on the crystal's structure and ground state.", "A partly filled 5f shell has several states in r²SCAN, and a calculation can end in one that is up to 0.1 eV per atom above the lowest, with another gap and another ranking of the magnetic orders.", "The ground state's moments on uranium are the spins alone, without the orbital moments that spin–orbit coupling brings. The real moments on uranium, and their order, may be quite different, or they may vanish.", "The ground state's two gaps alone don't show whether spin–orbit coupling has inverted the bands.", "With moments on an open 5f shell, the gap in r²SCAN+rVV10 was typically one to two thirds of HSE06's in our tests, both without spin–orbit coupling, which may narrow them.", "With spin–orbit coupling a gap in r²SCAN+rVV10 is usually too narrow, unless the bands are inverted, so it needn't be nearer the real one than the gap without.", "r²SCAN+rVV10 can choose the wrong magnetic order, or give one to a crystal that really has none."], "caution": "Some of these results are doubtful; see the notes after them.", "structure": {"cell": {"a": 9.33, "c": 24.243}, "sites": [["K", "3a", 0, 0, 0], ["K", "9e", 0.5, 0, 0], ["La", "9d", 0.5, 0, 0.5], ["U", "3b", 0, 0, 0.5], ["Te", "6c", 0, 0, 0.2405], ["Te", "18h", 0.1649, 0.8351, 0.5732]], "relaxed_in": "r²SCAN+rVV10", "starting_structure": "a calculated one from the Alexandria database"}, "values": {"electron_mass_mₑ": 0.63, "electron_masses_by_direction_mₑ": {"in the ab plane": 0.57, "along c": 0.79}, "electron_density_of_states_mass_mₑ": 0.5, "effective_density_of_conduction_states_at_300_K_per_cm3": 8.8e+18, "distance_to_the_next_conduction_band_of_its_spin_eV": 0.02, "distance_to_the_conduction_bottom_of_the_other_spin_eV": 0.13, "hole_mass_mₑ": 21, "hole_masses_by_direction_mₑ": {"in the ab plane": 14, "along c": "over 50"}, "hole_density_of_states_mass_mₑ": 9.2, "effective_density_of_valence_states_at_300_K_per_cm3": 7e+20, "distance_to_the_next_valence_band_of_its_spin_eV": 0.0, "distance_to_the_valence_top_of_the_other_spin_eV": 1.36}, "ground_state": {"method": "r²SCAN+rVV10", "program": "dft", "energy_above_hull_meV_per_atom": 0, "magnetic_order": "ferromagnetic", "kind_of_order_is_decided_in_this_method": false}, "notes_on_the_results": {"notes": ["Holes: 14.3 mₑ in the ab plane and 240 along c, with a harmonic mean of 20.8. Their density-of-states mass, that of one band with both spins which would hold as many carriers as all their valleys do, is 9.18 mₑ. At the edge's own wavevector, the next band of its spin lies 0.01 eV lower. Among the states within 0.1 eV of the edge, that vertical distance falls to zero. The other spin's edge lies about 1.36 eV lower.", "The gap of these bands, 0.51 eV, is well under HSE06's, 1.25, so their edges may be other states than the real ones, or have other shapes.", "The remaining notes are on the crystal's structure and ground state.", "The magnetic order is undecided, since the lowest states are too close to rank with confidence.", "The gap depends on the order: in r²SCAN+rVV10 and on the same k-points, another state, with opposed spins and no net moment, has a gap that is 0.05 eV wider.", "The magnetic order is in doubt, since the runs that ranked the orders may have filled the orbitals differently."]}, "run_times": {"this_property": ["r²SCAN+rVV10 single point with band energies, 5 runs (16 atoms, 4×4×4 k-mesh, spin-polarised): from 2.8 min (bands at 122 k-points) to 12 min (bands at 320 k-points) on 16 vCPUs, summing to 37 min.", "BoltzTraP2, band interpolation and Boltzmann transport (16 atoms, 9 bands, 187 irreducible k-points): 3 s on 4 vCPUs (AMD EPYC).", "Together these used 10 vCPU-hours."]}}